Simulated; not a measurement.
{"material": "amorphous As₃₇Sb₈Se₅₅", "family": "chalcogenide glasses", "design": {"Ge": 0, "As": 37, "Sb": 8, "Si": 0, "Ga": 0, "chalcogens": {"Se": 100}}, "nominal_atomic_percent": {"As": 37, "Sb": 8, "Se": 55.0}, "method": "One small cell of this glass, which a learned potential quenched from the melt. r²SCAN-D3 in the DFT code relaxed the atoms without spin, in a cell whose volume the potential had set, and HSE06 was run on the result. A gap lies between a cell's highest filled and lowest empty levels at Γ. The gap without tail states leaves about four orbitals per hundred atoms out of each band. The formation energy is from the elements' crystals, with no correction. The quench is many orders of magnitude faster than any real melt's, and the glass has no hydrogen or pores, so a deposited film may be denser or lighter. This composition may crystallise or unmix when it is really melted. In tests r²SCAN-D3 lowered the potential's resting cells by 20 to 75 meV/atom, so the potential's structures are approximate. No glass with Sb and without Ge was compared with measurements. In such selenides this potential has given Sb four Se at 2.72 Å, where measured Ge–Ga–Sb–Se glasses have three at 2.58 Å, so this network may be its artefact.", "check_against_measurements": "None of these values has been checked against measurements.", "atoms_in_the_cell": {"As": 30, "Sb": 6, "Se": 44}, "shows_crystalline_order": false, "formation_energy_ev_per_atom": -0.041, "r2scan_gap_ev": 1.033, "r2scan_gap_without_tail_states_ev": 1.501, "hse06_gap_ev": 1.457, "hse06_gap_without_tail_states_ev": 1.947, "relaxation": {"converged": true, "steps": 15, "energy_change_ev": -1.896, "largest_force_left_ev_per_angstrom": 0.043}, "structure_from_the_learned_potential": {"cubic_cell_side_angstrom": 13.44, "positions_angstrom": {"As": [[10.377, 2.527, 7.524], [3.727, 8.585, 6.341], [5.555, 12.864, 8.722], [9.358, 2.386, 9.96], [5.351, 9.253, 2.961], [6.4, 3.623, 0.999], [12.747, 3.43, 7.733], [11.601, 2.703, 10.977], [7.754, 8.084, 13.047], [12.882, 3.301, 0.863], [11.551, 9.814, 10.615], [2.096, 10.62, 11.442], [7.318, 2.409, 4.046], [11.753, 1.988, 2.71], [5.171, 12.398, 12.569], [0.161, 2.338, 4.409], [5.732, 7.449, 0.907], [1.472, 10.456, 4.311], [5.996, 6.468, 7.858], [10.323, 13.272, 12.563], [6.684, 5.758, 3.624], [9.71, 10.397, 1.43], [11.978, 12.028, 4.134], [7.243, 12.141, 3.709], [7.686, 2.291, 12.743], [12.633, 9.04, 12.731], [4.282, 1.012, 5.948], [5.751, 5.928, 11.132], [3.451, 10.104, 1.514], [0.002, 8.8, 9.31]], "Sb": [[9.679, 8.537, 7.727], [10.254, 5.6, 5.151], [2.499, 1.76, 9.073], [8.877, 12.252, 6.955], [2.733, 4.353, 3.136], [2.794, 2.768, 12.82]], "Se": [[8.175, 7.167, 4.842], [5.66, 1.808, 2.393], [0.33, 4.721, 4.123], [7.918, 5.799, 12.237], [3.602, 6.514, 7.56], [3.126, 12.821, 11.389], [6.311, 1.232, 7.276], [3.51, 12.604, 7.353], [2.087, 1.838, 3.044], [9.046, 4.463, 7.158], [0.567, 12.423, 5.417], [4.07, 12.439, 1.295], [3.008, 2.905, 6.793], [9.513, 7.989, 1.223], [4.092, 7.544, 4.16], [6.148, 4.487, 9.246], [7.342, 10.943, 1.575], [10.862, 3.763, 13.026], [1.338, 8.821, 6.09], [12.097, 4.673, 9.693], [10.312, 1.045, 5.641], [5.986, 4.063, 5.204], [2.329, 3.923, 10.553], [9.564, 10.98, 12.521], [5.22, 11.166, 4.593], [8.338, 4.1, 2.497], [8.603, 0.569, 0.679], [0.469, 1.535, 13.044], [12.407, 13.227, 2.056], [0.28, 11.185, 12.945], [2.383, 5.026, 0.649], [6.843, 10.912, 8.222], [5.693, 1.258, 11.859], [10.928, 10.838, 7.776], [4.435, 8.979, 13.046], [1.01, 10.982, 9.323], [6.111, 7.93, 9.797], [10.224, 7.894, 10.213], [9.391, 0.034, 10.307], [0.759, 7.785, 11.388], [13.388, 1.293, 8.601], [12.81, 9.916, 3.27], [11.633, 7.311, 6.553], [8.804, 10.721, 4.829]]}}, "structure_relaxed_by_dft": {"cubic_cell_side_angstrom": 13.44, "positions_angstrom": {"As": [[10.544, 2.452, 7.671], [3.662, 8.602, 6.191], [5.36, 12.71, 8.619], [9.442, 2.23, 10.024], [5.979, 9.266, 2.706], [6.551, 3.79, 0.631], [12.826, 3.528, 7.874], [11.685, 2.777, 11.076], [7.744, 8.057, 12.938], [12.795, 3.3, 1.031], [11.874, 9.758, 10.416], [2.397, 10.326, 11.105], [7.199, 2.737, 3.851], [11.675, 2.036, 2.872], [5.242, 12.305, 12.307], [0.137, 2.294, 4.497], [5.771, 7.518, 0.882], [1.326, 10.606, 4.13], [5.738, 6.78, 8.108], [10.475, 13.304, 12.787], [6.34, 6.111, 3.754], [9.651, 10.263, 1.613], [11.786, 12.078, 4.366], [6.837, 12.448, 3.547], [7.756, 2.116, 12.594], [12.904, 8.853, 12.5], [4.298, 1.217, 5.981], [5.674, 5.838, 11.319], [3.877, 10.229, 1.722], [0.168, 8.541, 9.081]], "Sb": [[9.434, 8.267, 7.942], [9.985, 5.501, 5.173], [2.657, 2.005, 9.208], [8.593, 12.18, 7.136], [2.795, 4.192, 3.336], [2.749, 2.813, 12.97]], "Se": [[8.095, 7.305, 4.91], [5.477, 2.248, 2.252], [0.374, 4.708, 4.245], [8.014, 5.772, 12.142], [3.35, 6.719, 7.628], [3.155, 12.644, 11.121], [6.415, 1.059, 7.255], [3.327, 12.804, 7.205], [2.136, 1.686, 3.267], [8.888, 4.083, 7.094], [0.481, 12.431, 5.484], [4.406, 12.531, 1.135], [3.114, 3.136, 6.936], [9.515, 7.913, 1.128], [4.243, 7.401, 4.083], [5.994, 4.668, 9.23], [7.32, 10.982, 1.375], [10.793, 3.739, 13.065], [1.348, 8.653, 5.568], [12.019, 4.756, 9.766], [10.552, 0.737, 6.12], [5.975, 4.317, 5.294], [2.406, 4.117, 10.727], [10.11, 10.9, 12.756], [4.99, 11.447, 4.468], [8.326, 4.209, 2.227], [8.597, 0.6, 0.742], [0.422, 1.583, 13.238], [12.124, 13.208, 2.218], [0.754, 10.898, 12.758], [2.485, 5.004, 0.822], [6.48, 10.677, 8.06], [5.708, 1.18, 11.665], [10.611, 10.503, 7.472], [4.288, 8.979, 13.093], [1.451, 10.598, 8.904], [5.737, 7.997, 10.213], [10.258, 7.993, 10.393], [9.484, 13.332, 10.523], [1.028, 7.588, 11.126], [0.147, 1.416, 8.726], [12.546, 9.961, 3.417], [11.394, 7.056, 6.638], [8.597, 11.238, 4.705]]}}, "run_times": ["a learned potential's quench at 0.5 K/ps in LAMMPS, 4 melts to a run, 4 runs (400 atoms): 5,616 to 9,274 s each on 4 vCPUs (AMD EPYC).", "a learned potential's quench of 6 small cells in LAMMPS (80 atoms): 416 s on 4 vCPUs (AMD EPYC).", "r²SCAN-D3 relaxation, 6 runs (80 atoms): 171 to 409 s each on 16 vCPUs (AMD EPYC, Intel Xeon).", "r²SCAN-D3 single point, 6 runs (80 atoms): 10 to 17 s each on 16 vCPUs (AMD EPYC, Intel Xeon).", "HSE06 single point, 6 runs (80 atoms): 27 to 51 s each on 16 vCPUs (AMD EPYC, Intel Xeon)."]}